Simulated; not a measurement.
{"formula": "TiMoGe", "space_group": "Pnma", "property": "relaxed structure and formation energy", "method": {"name": "r²SCAN", "program": "dft", "known_error": "On alloys and other crystals with few anions or none in our tests, it missed measured formation enthalpies by 0.05 eV per atom and volumes by 1.5% on average. Its competing phases and elements may have used any of our builds. Put on one zero, their energies agreed within 0.13 meV per atom in nine of ten, but about one magnetic run in fifty ended in another state."}, "notes": ["A learned potential took the relaxation's first steps, and DFT finished it. No distortion of lower symmetry was looked for, except any that an order of spins or orbitals brings, so the crystal may be unstable against one.", "The hull is built from a list of measured and predicted phases of these elements, in the same method. Most of those were relaxed by a learned potential and then loosely by DFT, which in a few left the potential's cell as it was.", "In our tests the cohesive energies of 22 transition metals missed by 0.4 eV per atom on average, and a compound carries its elements' errors in proportion.", "The states at the Fermi level are averaged over about 0.1 eV.", "The formation energy is relative to ω-Ti (lower in r²SCAN than its usual form), bcc Mo and diamond Ge.", "Our list of phases has no other structure of this formula, so none was compared."], "structure": {"cell": {"a": 6.779, "b": 3.399, "c": 8.214}, "sites": [["Ti", "4c", 0.0545, 0.25, 0.1684], ["Mo", "4c", 0.1323, 0.25, 0.5643], ["Ge", "4c", 0.2419, 0.25, 0.8617]], "relaxed_in": "r²SCAN", "before_relaxation": {"source": "a calculated one from the Open Quantum Materials Database", "space_group": "Pnma", "cell": {"a": 6.826, "b": 3.392, "c": 8.257}, "sites": [["Ti", "4c", 0.0547, 0.25, 0.1679], ["Mo", "4c", 0.1315, 0.25, 0.5651], ["Ge", "4c", 0.2417, 0.25, 0.8616]]}}, "values": {"formation_energy_eV_per_atom": -0.508, "energy_above_hull_meV_per_atom": 0, "cohesive_energy_eV_per_atom": 5.24, "band_gap_eV": 0.0, "states_at_fermi_level_per_eV_per_atom": 0.45, "unenhanced_sommerfeld_coefficient_mJ_per_K2_per_mol_of_atoms": 1.07, "density_g_per_cm3": 7.6, "volume_Å3_per_atom": 15.77, "magnetic_order": "none", "dimensions_of_bonding": 3, "is_polar": false, "nearest_neighbours_Å": {"Mo–Ge": 2.53, "Ti–Ge": 2.64}, "neighbours": {"Ti": "5 Ge (2 at 2.64, 2 at 2.70 and 1 at 2.82 Å), 5 Mo (2 at 2.85, 2 at 3.05 and 1 at 3.29 Å) and 4 Ti (2 at 3.33 and 2 at 3.40 Å)", "Mo": "4 Ge (2 at 2.53, 1 at 2.55 and 1 at 2.71 Å), 2 Mo at 2.69 Å and 5 Ti (2 at 2.85, 2 at 3.05 and 1 at 3.29 Å)", "Ge": "4 Mo (2 at 2.53, 1 at 2.55 and 1 at 2.71 Å) and 5 Ti (2 at 2.64, 2 at 2.70 and 1 at 2.82 Å)"}, "shortest_distances_of_other_pairs_Å": {"Ge–Ge": 3.4}, "lowest_mixture_of_other_formulas": [{"formula": "Ti4MoGe3", "space_group": "I4/mcm", "share_of_atoms": 0.381, "formation_energy_eV_per_atom": -0.658, "structure_is_from": "Alexandria"}, {"formula": "TiMo5Ge2", "space_group": "P-4m2", "share_of_atoms": 0.381, "formation_energy_eV_per_atom": -0.293, "structure_is_by_analogy": true}, {"formula": "Ti2MoGe2", "space_group": "P4/mbm", "share_of_atoms": 0.238, "formation_energy_eV_per_atom": -0.593, "structure_is_from": "OQMD"}], "energy_above_that_mixture_meV_per_atom": -5}, "notes_on_the_results": {"notes": ["The relaxed crystal is itself among the listed phases, one built by analogy with a form of HfMoGe.", "No lower state came from starting with parallel or opposed spins."]}, "run_times": {"relaxation_and_ground_state": ["The learned potential PET-MAD, first guess at the structure, which DFT may not use (12 atoms): 17 s on 4 vCPUs (AMD EPYC).", "r²SCAN single point, 8 runs (12 atoms): from 12 s (192 k-points, light settings) to 33 s (168 k-points, spin-polarised, light settings) on 4 vCPUs (AMD EPYC), summing to 3.1 min.", "r²SCAN single point, 4 runs: from 10 s (12 atoms, 480 k-points) to 23 s (24 atoms, 96 k-points, spin-polarised, light settings) on 16 vCPUs (AMD EPYC), summing to 59 s.", "r²SCAN relaxation (12 atoms, 192 k-points, 6 steps): 11 s on 16 vCPUs (AMD EPYC).", "r²SCAN single point with band energies (12 atoms, 240 k-points, bands at 226 k-points): 13 s on 16 vCPUs (AMD EPYC).", "Together these used 36 vCPU-minutes."]}}